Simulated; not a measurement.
{"formula": "AmSi2", "space_group": "I4_1/amd", "property": "orbital make-up of the electronic states", "method": {"name": "r²SCAN, with Löwdin's projections of the states", "program": "our DFT code", "known_error": "In our tests on 61 crystals, our DFT code and VASP agreed within 0.05 eV on a centre and 1 point on a share nine times in ten, but another choice of orbitals often changes a share by 10 to 60% of itself, and typically moves a centre by 0.1 eV, or by 0.3 for an early metal's d and 0.7 for a metal's p."}, "notes": ["Our DFT code projects the states on free atoms' orbitals, made orthogonal by Löwdin's method, and our own script averages over energy, so counts and shares are approximate.", "A shell's centre is the mean energy of the middle 80% of its filled states, over all its element's atoms, and its marks are the means around their 10% and 90% points. Its count includes its share of the bonds, so a formally empty shell has one too.", "Energies are from the Fermi level, and states are counted down to −12 eV, or −17 for Am 6d and Si 3p. A shell may have gaps between its marks, so its centre is a mean and needn't be a level. Weight in a distant band can pull a mark far out, and the centre too.", "In reality the 5f states of Am are much changed by spin–orbit coupling and by correlation, which are left out, so their figures are only a rough guide.", "Densities of states are of both spins, and are converged to about 5%, except beside narrow peaks and in dips. Those at the Fermi level are averaged over about 0.1 eV, so beside a steep edge they take in its tail.", "The rest of the states lies in shells that aren't named, such as most elements' outer s, or in no orbital, as between the atoms. Most metals' empty p shells aren't projected on, so their neighbours' counts and shares take in part of that weight.", "The d shell of Am is wide enough to take in part of the neighbours' states, so its weight in the filled states and at the Fermi level can be too high.", "The remaining notes are on the crystal's structure and ground state.", "Nearly all the compounds of Am from which the hull is built are copies of like elements' compounds, so a missing competing phase is likelier than usual.", "A partly filled 5f shell has several states in r²SCAN, and a calculation can end in one that is up to 0.1 eV per atom above the lowest, with another gap and another ranking of the magnetic orders. In our tests, r²SCAN's volumes for metals with moments on americium ran from 4 to 15% too large. In our tests against measurement, r²SCAN bound trivalent americium too weakly, by about 0.8 eV for each Am atom, and tetravalent by 0.4. So it can make americium divalent where it really isn't.", "The ground state's moments on americium are the spins alone, without the orbital moments that spin–orbit coupling brings. In trivalent americium, the usual kind, the orbital moment cancels the spin, so americium may really have no moment.", "DFT can miss strong correlation in the 5f bands of americium, so the real states at the Fermi level may be quite different.", "r²SCAN can give a metal moments that are too large, or that the real one lacks, and can choose the wrong order."], "structure": {"origin_choice": 2, "cell": {"a": 4.115, "c": 13.775}, "sites": [["Am", "4a", 0, 0.75, 0.125], ["Si", "8e", 0, 0.25, 0.291]], "relaxed_in": "r²SCAN", "starting_structure": "a guess, made by putting other elements into another crystal's structure, with its cell estimated from like compounds, by learned potentials and a fit to DFT's volumes"}, "values": {"filled_shells": {"Am 6d": {"electrons_per_atom": 2.3, "centre_eV": -3.51, "lower_mark_eV": -9.9, "upper_mark_eV": -0.6}, "Am 5f": {"electrons_per_atom": 6.6, "centre_eV": -0.79, "lower_mark_eV": -1.3, "upper_mark_eV": -0.5}, "Si 3p": {"electrons_per_atom": 2.7, "centre_eV": -3.96, "lower_mark_eV": -8.3, "upper_mark_eV": -1.4}}, "states_at_the_fermi_level_per_eV_per_atom": 0.27, "mean_states_per_eV_per_atom_in_ranges_from_the_fermi_level": {"−1.5 to 0 eV": 1.66, "−0.3 to 0 eV": 0.41, "0 to 0.3 eV": 0.23, "0 to 1.5 eV": 0.45}, "shares_at_the_fermi_level_percent": {"Am 6d": 35, "Am 5f": 32, "Si 3p": 23, "the rest": 10}, "states_at_the_fermi_level_per_eV_per_atom_of_its_element": {"Am 6d": 0.29, "Am 5f": 0.26, "Si 3p": 0.095}}, "ground_state": {"method": "r²SCAN", "program": "our DFT code", "energy_above_hull_meV_per_atom": 0, "magnetic_order": "antiferromagnetic"}, "notes_on_the_results": {"notes": ["Within 1.5 eV of the Fermi level the density of states, per eV and atom and averaged over about 0.1 eV, is highest (4.74) at −0.75 eV. It stays above half of that from −0.97 to −0.53 eV. Within 1.5 eV of the Fermi level it is lowest (0.21) at +0.10 eV."]}, "run_times": {"this_property": ["Our DFT code, r²SCAN single point with density of states (6 atoms, 9×9×9 k-mesh, 17×17×17 k-mesh for the density of states, spin-polarised): 59 s on 16 vCPUs (Intel Xeon)."]}}